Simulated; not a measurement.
{"formula": "In4GaSn2", "space_group": "R-3m", "property": "relaxed structure and formation energy", "method": {"name": "r²SCAN", "program": "dft", "known_error": "On alloys and other crystals with few anions or none in our tests, it missed measured formation enthalpies by 0.05 eV per atom and volumes by 1.5% on average. Its competing phases and elements may have used any of our builds. Put on one zero, their energies agreed within 0.13 meV per atom in nine of ten, but about one magnetic run in fifty ended in another state."}, "notes": ["The hull is built from a list of measured and predicted phases of these elements, in the same method. Most of those were relaxed by a learned potential and then loosely by DFT, which in a few left the potential's cell as it was.", "The states at the Fermi level are averaged over about 0.1 eV.", "A label such as In1 counts that element's sites, in the structure's order.", "The formation energy is relative to tetragonal In, α-Ga and grey Sn.", "Our list of phases has no other structure of this formula, so none was compared.", "r²SCAN puts grey tin, the reference for Sn, about 0.1 eV per atom too far below white tin, the metal (against the real difference in Mehl et al., arXiv:2010.07168). So a metal's formation energy can be about 0.1 eV too high for each Sn atom, as our fit to measured intermetallics also finds, with a wide scatter. That changes its energy above the hull only where elemental Sn is a competing phase."], "caution": "Some of these results are doubtful; see the notes after them.", "structure": {"cell": {"a": 4.55, "c": 31.953}, "sites": [["In", "6c", 0, 0, 0.1394], ["In", "6c", 0, 0, 0.374], ["Ga", "3a", 0, 0, 0], ["Sn", "6c", 0, 0, 0.2403]], "relaxed_in": "r²SCAN", "before_relaxation": {"source": "a calculated one from the Alexandria database", "space_group": "R-3m", "cell": {"a": 5.071, "c": 26.795}, "sites": [["In", "6c", 0, 0, 0.1307], ["In", "6c", 0, 0, 0.3736], ["Ga", "3a", 0, 0, 0], ["Sn", "6c", 0, 0, 0.25]]}}, "values": {"formation_energy_eV_per_atom": 0.075, "energy_above_hull_meV_per_atom": 86, "cohesive_energy_eV_per_atom": 2.63, "band_gap_eV": 0.0, "states_at_fermi_level_per_eV_per_atom": 0.45, "unenhanced_sommerfeld_coefficient_mJ_per_K2_per_mol_of_atoms": 1.07, "density_g_per_cm3": 6.66, "volume_Å3_per_atom": 27.28, "magnetic_order": "none", "formation_energy_with_spin_orbit_eV_per_atom": 0.073, "band_gap_with_spin_orbit_eV": 0.0, "states_at_fermi_level_with_spin_orbit_per_eV_per_atom": 0.46, "dimensions_of_bonding": 3, "is_polar": false, "nearest_neighbours_Å": {"In–Ga": 2.93, "In–Sn": 3.01}, "neighbours": {"In1": "4 Sn (3 at 3.01 and 1 at 3.22 Å) and 3 In at 3.15 Å", "In2": "3 Ga at 2.93 Å and 3 Sn at 3.12 Å", "Ga": "6 In at 2.93 Å [octahedron, angles 78 to 102°]", "Sn": "7 In (3 at 3.01, 3 at 3.12 and 1 at 3.22 Å)"}, "shortest_distances_of_other_pairs_Å": {"Ga–Sn": 3.97}, "lowest_mixture_of_other_formulas": [{"formula": "In", "space_group": "Cmce", "share_of_atoms": 0.571, "formation_energy_eV_per_atom": -0.019, "lies_below_the_elements_reference": true, "structure_is_by_analogy": true}, {"formula": "Sn", "share_of_atoms": 0.286}, {"formula": "Ga", "share_of_atoms": 0.143}], "energy_above_that_mixture_meV_per_atom": 86}, "notes_on_the_results": {"notes": ["DFT reaches this structure both by itself and after a learned potential has taken the relaxation's first steps. No distortion of lower symmetry was looked for, except any that an order of spins or orbitals brings, so the crystal may be unstable against one.", "The values with spin–orbit coupling rest on a further run, with no atom moved. All the others leave it out. The coupling's change in the states at the Fermi level is only rough, above all near a band's edge, since its tetrahedra aren't corrected for the bands' curvature.", "The crystal's relaxation moved far from the starting structure.", "No moments survive from a start with parallel spins."]}, "run_times": {"relaxation_and_ground_state": ["The learned potential PET-MAD, first guess at the structure, which DFT may not use (7 atoms): 13 s on 4 vCPUs (Intel Xeon).", "r²SCAN single point, 5 runs (7 atoms): from 7 s (50 k-points, spin-polarised) to 12 s (242 k-points, spin-polarised, light settings) on 4 vCPUs (AMD EPYC), summing to 47 s.", "r²SCAN relaxation, 3 runs (7 atoms, 4 steps): from 8 s (256 k-points) to 10 s (578 k-points) on 16 vCPUs (AMD EPYC), summing to 27 s.", "r²SCAN relaxation, 2 runs (7 atoms): 10 s (81 k-points, 5 steps) and 26 s (242 k-points, 9 steps) on 4 vCPUs (AMD EPYC).", "r²SCAN single point with band energies (7 atoms, 338 k-points, bands at 156 k-points): 10 s on 16 vCPUs (AMD EPYC).", "r²SCAN single point with density of states (7 atoms, 100 k-points, 800-point k-mesh for the density of states): 12 s on 4 vCPUs (AMD EPYC).", "r²SCAN+SOC single point with density of states (7 atoms, 100 k-points, 800-point k-mesh for the density of states): 14 s on 16 vCPUs (AMD EPYC).", "Together these used 21 vCPU-minutes."]}}